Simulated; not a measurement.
{"formula": "KV2O4(IO3)3", "space_group": "Ima2", "property": "elastic stiffness", "method": {"name": "r²SCAN, from the stresses under small strains with the atoms relaxed, at 0 K", "program": "dft", "known_error": "In our tests of r²SCAN on semiconductors and insulators without moments, the bulk modulus was typically 6% from the measured one (167 crystals), and the shear modulus 4%, mostly too high (57)."}, "notes": ["The values leave out spin–orbit coupling.", "The remaining notes are on the crystal's structure and ground state.", "The gap in r²SCAN is typically 20 to 30% too narrow, by our tests."], "caution": "Some of these results are doubtful; see the notes after them.", "structure": {"cell": {"a": 13.806, "b": 10.267, "c": 8.093}, "sites": [["K", "4b", 0.25, 0.1064, 0.0047], ["V", "8c", 0.129, 0.017, 0.4594], ["I", "4b", 0.25, 0.7199, 0.2141], ["I", "8c", 0.0113, 0.2457, 0.2268], ["O", "4a", 0, 0, 0.5043], ["O", "4b", 0.25, 0.5191, 0.8795], ["O", "4b", 0.25, 0.6525, 0.4179], ["O", "8c", 0.0408, 0.1581, 0.9037], ["O", "8c", 0.1005, 0.11, 0.2551], ["O", "8c", 0.0973, 0.6597, 0.7982], ["O", "8c", 0.1496, 0.6175, 0.1309], ["O", "8c", 0.1531, 0.141, 0.5743]], "relaxed_in": "r²SCAN", "starting_structure": "a measured one from the Crystallography Open Database"}, "values": {"bulk_modulus_GPa": null, "shear_modulus_GPa": null, "young_modulus_GPa": null, "poisson_ratio": null, "elastically_stable": null, "elastic_constants_GPa": null, "density_g_per_cm3": 4.22}, "ground_state": {"method": "r²SCAN", "program": "dft", "energy_above_hull_meV_per_atom": 4, "magnetic_order": "none"}, "notes_on_the_results": {"notes": ["A strain of about 1% moves atoms by up to 0.13 Å, which gains up to 3 meV per atom, so the crystal is unstable or nearly so, and there are no reliable elastic constants.", "A linear fit to the stresses all the same gives, in GPa, C₁₁ = 180, C₁₂ = 26.1, C₁₃ = 11.9, C₂₂ = 54.8, C₂₃ = 10.5, C₃₃ = 46.8, C₄₄ = 21.1, C₅₅ = 12.9, C₆₆ = 34.4 (atoms relaxed under strains of about 1%, x along a and y in the plane of a and b). Hill's mean of those gives a bulk modulus of 35.8 GPa and a shear modulus of 25.5 GPa. These numbers may be far off, and don't count as results."]}, "run_times": {"this_property": ["r²SCAN relaxation in a fixed cell for the elastic constants, 6 runs (38 atoms, 45 k-points): from 72 s (9 steps) to 3.5 min (8 steps) on 16 vCPUs, summing to 15 min.", "r²SCAN single point for the elastic constants (38 atoms, 45 k-points): 23 s on 16 vCPUs (Intel Xeon).", "Together these used 4.0 vCPU-hours."]}}